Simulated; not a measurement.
{"property": "adsorption energy", "adsorbate": "O2", "adsorbate_name": "oxygen", "adsorbate_formula": "O2", "surface": "amorphous SiO₂ with 4.1 OH per nm²", "series": ["Adsorption of light diatomic gases on amorphous SiO₂ with 4.1 OH per nm², changing the molecule", "Adsorption of oxidants on amorphous SiO₂ with 4.1 OH per nm², changing the oxidant", "Adsorption of O2 on hydroxylated amorphous oxides, changing the oxide", "Adsorption of O2 on hydroxylated SiO₂, changing its form and face", "Adsorption of O2 on the metals, nitrides and oxides that meet in selective deposition, changing the surface", "Adsorption of O2 on amorphous SiO₂, changing how the surface is ended"], "definition": "The energy of the slab with one adsorbate, less those of the relaxed clean slab and the free adsorbate, so that a negative one means binding. It has no zero-point, thermal or spin–orbit term.", "method": "Plane-wave PAW DFT, with a dipole correction and Gaussian smearing of 0.01 eV, extrapolated to none. r²SCAN+rVV10 relaxed the slabs at a cutoff of 570 eV with the Γ point. rev-vdW-DF2, RPBE-D3, HSE06-D3 and ωB97M-V are self-consistent single points on those structures, at 510 eV (570 for ωB97M-V). D3 is the dftd3 library's, with zero damping for RPBE and Becke–Johnson damping for HSE06. The free adsorbate is in a box, at Γ. The DFT code's cutoffs are the middle of a smooth edge, and its single points have its search for lower electronic states. Its runs with the adsorbate are spin-polarised, with a free moment.", "slab": "The slab was cut from a glass that the learned potential PET-MAD-S 1.6 quenched from the melt, and that r²SCAN+rVV10 relaxed to zero stress. Its lower part is held, and the cut bonds there are capped with H or OH. That potential chose which silanols to condense, and annealed the top, and r²SCAN+rVV10 then chose among several forms. Its cell has 60 O, 29 Si and 12 H, and one adsorbate on one side, which is 0.69 per nm².", "search": "The learned potential PET-MAD with D3 proposed poses from 80 starts and 24 further moves. DFT took a few steps in 21 trials, starting with 0 or 2 unpaired electrons, and went on to relax 6. The search was for the whole molecule, and didn't look for its reactions, whose products may lie much lower. Starts were put in contact, so a barrier may lie between the gas and a structure here.", "known_errors": "Against 14 measured energies of small molecules on hydroxylated silica, r²SCAN+rVV10 failed our check. It missed them by 0.51 eV on average (95% of their mean), mostly binding too strongly, and changes between like cases by 0.30 eV (326%). The other methods' errors in the energies were 83% in rev-vdW-DF2, 78% in RPBE-D3, 101% in HSE06-D3 and 93% in ωB97M-V. All but one of those cases set a powder against the best site of a small patch of glass, which has deep hollows and strained Si. They leave out additions across a Si–O bond, by a rule made after the first results. On quartz, the one crystal, r²SCAN+rVV10's error was 5%. None of those adsorbates was a radical or a reactive fragment. In 76 adsorptions of molecules on silicon and, less often, its oxide and nitride, mostly weak ones, the mean differences from our values corrected to CCSD(T) were 8% (0.05 eV) for r²SCAN+rVV10, 10% for rev-vdW-DF2, 12% for ωB97M-V, 15% for RPBE-D3 and 17% for HSE06-D3. In 70 random cases, two searches that were at least as thorough as this one differed by over 0.05 eV in five (by up to 1.2 eV, or about 50%), and in a sixth only one of them found a minimum with the molecule whole. So a lower structure is missed in a few per cent or more. In 25 cases, 1.3 to 2 times the area moved the energy by 0.02 eV on average (1%), and 0.19 at most. In 27 cases on nine crystalline faces, a slab half as thick again moved it by 0.01 eV on average (1%) and 0.08 at most, but on rutile TiO₂(110) the thickness moved it by up to 0.3 eV (12%). ", "notes": ["This is one patch of 1.5 nm² of one glass, whose sites differ from each other and from other patches'. It has strained small rings, and hollows about 5 Å deep.", "The energies here count from a higher, metastable form."], "adsorption_energy_eV": {"r²SCAN+rVV10": -0.22, "rev-vdW-DF2": -0.18, "RPBE-D3": -0.14, "HSE06-D3": -0.17, "ωB97M-V": -0.22}, "agreement": "The 5 functionals agree on the sign. They span 0.08 eV, or 36% of r²SCAN+rVV10's value.", "in_r²SCAN+rVV10": {"geometry": {"about": "A bond here is a distance within 0.4 Å of the sum of two covalent radii, or 0.3 Å with H.", "binding": "No atom of it is within bonding distance of the surface, and it has no ordinary hydrogen bond.", "pair_that_comes_nearest_to_a_bond_ang": {"adsorbate O to surface O": 2.95}, "height_of_its_lowest_O_over_the_outermost_O_ang": -3.21, "its_most_changed_bonds_free_and_adsorbed_ang": {"O–O": [[1.205, 1.206]]}, "largest_move_in_the_slab_but_for_H_ang": {"O": 0.02}, "shortest_distance_to_its_periodic_images_ang": 11.46}, "parts_of_the_energy_eV": {"straining_the_slab": 0.0, "straining_the_adsorbate": 0.0, "joining_the_two_in_those_shapes": -0.22}, "rVV10's_term_within_the_whole_eV": -0.15, "bader_charges_e": {"net_on_the_adsorbate's_atoms": -0.01}, "dipole_of_the_free_adsorbate_debye": 0.0, "shift_of_the_vacuum_level_on_adsorption_eV": 0.0, "moments_muB": {"free_adsorbate": 2.0, "clean_slab": 0.0, "slab_with_the_adsorbate": 2.0, "of_which_on_the_adsorbate_by_hirshfeld": 1.98}, "vibrations": {"about": "Harmonic and unscaled. The slab is fixed. Modes against the surface are rough, and those under 100 cm⁻¹ aren't listed.", "free_per_cm": [1627], "adsorbed_per_cm": [1619, 118], "change_of_zero_point_energy_on_adsorption_eV": 0.02}, "other_relaxed_structures": [{"binding": "No atom of it is within bonding distance of the surface. It accepts 1 hydrogen bond.", "energy_from_the_same_zero_eV": -0.18}, {"binding": "It has become HO3 (with OH from the slab, bonded to the surface's Si). Within the slab 1 Si–O bond opened.", "moment_muB": 0.0, "energy_from_the_same_zero_eV": 1.69}], "structure": {"about": "In Å, from the slab's nearest atom, with z along the outward normal.", "cell_ang": [[12.048, 0.0, 0.0], [-0.184, 12.041, 0.0], [0.0, 0.0, 28.0]], "adsorbate": ["O -2.34 1.71 -0.55", "O -2.23 2.34 0.47"], "nearest_atoms_of_the_slab": ["O 0.00 0.00 0.00", "O -3.02 4.28 -1.96", "O -2.77 0.99 -3.55", "O -5.48 1.81 -0.87", "O 0.78 3.29 -0.36", "O -0.63 -0.13 -2.71", "O -0.05 4.65 1.84", "O -0.75 5.24 -1.04", "Si 0.46 -0.32 -1.52", "H 0.38 0.94 2.54", "O -5.19 4.41 0.18", "Si 1.07 3.71 1.20", "O 1.18 2.36 2.10", "Si -1.79 -0.24 -3.86"]}}, "orbital_levels_from_the_vacuum_eV": {"about": "A thin slab's edges differ from a thick crystal's, and may be those of either face. An empty level within 1.2 eV of the vacuum is left out.", "r²SCAN+rVV10": {"clean_slab_over_the_whole_zone": {"highest_filled": -8.15, "lowest_empty": -1.94}, "free_adsorbate": {"highest_filled": -7.38, "lowest_empty": -3.94}, "with_the_adsorbate_on_the_mesh": {"highest_filled": -7.3, "lowest_empty": -3.96, "shares_of_those_on_the_adsorbate": [0.98, 0.97]}}, "HSE06": {"clean_slab_over_the_whole_zone": {"highest_filled": -9.09, "lowest_empty": -1.75}, "free_adsorbate": {"highest_filled": -8.58, "lowest_empty": -3.29}, "with_the_adsorbate_on_the_mesh": {"highest_filled": -8.43, "lowest_empty": -3.23, "shares_of_those_on_the_adsorbate": [0.97, 0.97]}}}, "runs_below": "They are those on the slab with its adsorbate, and any that ran out of memory. The references' had like inputs, and are left out with their warnings. The first steps were stopped after six on purpose, which the DFT code can call a failure.", "run_times": ["search for poses with the learned potential PET-MAD-S 1.6.0 and D3 (103 atoms): 1,026 s on 16 vCPUs (AMD EPYC).", "r²SCAN+rVV10 first steps from several poses in the DFT code, 5 runs (103 atoms): 364 to 460 s each on 8 vCPUs (AMD EPYC, Intel Xeon).", "r²SCAN+rVV10 relaxation, 6 runs (103 atoms): 142 to 384 s each on 8 vCPUs (AMD EPYC).", "r²SCAN+rVV10 forces at displaced structures, for vibrations, in the DFT code (103 atoms): 739 s on 8 vCPUs (AMD EPYC).", "r²SCAN+rVV10 single point, 3 runs (103 atoms): 110 to 317 s each on 8 vCPUs (AMD EPYC).", "rev-vdW-DF2 and RPBE single points (103 atoms): 297 s on 8 vCPUs (AMD EPYC).", "HSE06 single point (103 atoms): 26 s on one H200.", "ωB97M-V single point (103 atoms): 53 s on one H200."]}